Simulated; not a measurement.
{"formula": "Pd2ZrO6", "space_group": "P-31m", "property": "band gap under pressure", "method": {"name": "r²SCAN, from cells of slightly less and more volume with the shape and atoms relaxed, at 0 K", "program": "dft", "known_error": "In our tests of r²SCAN on nine mostly stiff crystals without moments, the gap's dE/d ln V was on average 1.0 eV from the measured one and its dE/dP 7 meV per GPa, though a soft crystal's error per GPa can be many times that."}, "notes": ["The remaining notes are on the crystal's structure and ground state.", "In our tests on compounds of Rh, Ir, Pd, Pt or Au with oxygen or a halogen, the gap in r²SCAN was typically 30 to 50% narrower than HSE06's, which may itself be too wide."], "structure": {"cell": {"a": 5.092, "c": 4.53}, "sites": [["Pd", "2c", "1/3", "2/3", 0], ["Zr", "1b", 0, 0, 0.5], ["O", "6k", 0.3426, 0, 0.2369]], "relaxed_in": "r²SCAN", "starting_structure": "a calculated one from the Alexandria database"}, "values": {"gap_slope_with_pressure_meV_per_GPa": 11.5, "gap_slope_with_log_volume_eV": -2.44, "least_direct_gap_slope_with_log_volume_eV": -2.44, "hydrostatic_bulk_modulus_GPa": 213}, "ground_state": {"method": "r²SCAN", "program": "dft", "energy_above_hull_meV_per_atom": 53, "band_gap_eV": 1.53, "magnetic_order": "none"}, "notes_on_the_results": {"notes": ["With 2% less and more volume (steps of 0.02 in ln V), and the shape and atoms relaxed, the pressure changes by +4.42 and −4.08 GPa, which is a bulk modulus of 213 GPa. Each 1% of volume changes a by 0.22% and c by 0.57%.", "The r²SCAN gap changes by +48 meV when squeezed and by −49 meV when stretched, so dE/d ln V is −2.44 eV and dE/dP is 11.5 meV per GPa.", "The gap stays direct, so the least direct gap has nearly the same slope."]}, "run_times": {"this_property": ["r²SCAN relaxation in a fixed cell, 5 runs (9 atoms, 8×8×8 k-mesh): from 4 s (1 step) to 11 s (2 steps) on 16 vCPUs, summing to 43 s.", "r²SCAN single point with band energies, 3 runs (9 atoms, 96 k-points, bands at 48 k-points): 8 s each on 4 vCPUs (Intel Xeon), summing to 24 s.", "Together these used 13 vCPU-minutes."]}}